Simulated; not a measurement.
{"formula": "LiPbYS3", "space_group": "C2/m", "property": "Bader charges", "method": {"name": "r²SCAN, with Bader's analysis of the density", "program": "our DFT code", "known_error": "In our tests on over 100 crystals, our DFT code's and VASP's mean charges of an element differed by 0.01 e in the median, and by about 0.3 e at most, in perchlorates, where our DFT code's match a calculation with all the electrons."}, "notes": ["Sites are numbered by element in the order of the structure's list, and are given only where an element's atoms differ by 0.05 e or more.", "A Bader charge is not an oxidation state: in a salt it's usually smaller, and in an alloy it also counts how the atoms share the space.", "Our own script averages the atoms' charges, and gives any maximum of the density on a bond between two like atoms of a non-metal or metalloid to those atoms.", "The values leave out spin–orbit coupling.", "The remaining notes are on the crystal's structure and ground state.", "Without spin–orbit coupling, the gap in r²SCAN of a compound of Pb, Bi or Po can be far wider than the real one, as it is in PbTe and Bi₂Te₃.", "With spin–orbit coupling a gap in r²SCAN is usually too narrow, so it needn't be nearer the real one than the gap without."], "structure": {"cell": {"a": 16.938, "b": 3.936, "c": 8.351, "beta": 104.03}, "sites": [["Li", "4i", 0.0008, 0, 0.6968], ["Pb", "4i", 0.3675, 0, 0.938], ["Y", "4i", 0.3348, 0, 0.412], ["S", "2a", 0, 0, 0], ["S", "2d", 0, 0.5, 0.5], ["S", "4i", 0.1676, 0, 0.3596], ["S", "4i", 0.172, 0, 0.8136]], "relaxed_in": "r²SCAN", "starting_structure": "a calculated one from the Open Quantum Materials Database"}, "values": {"mean_charges_e": {"Li": 0.9, "Pb": 1.14, "Y": 2.02, "S": -1.35}, "charges_of_unlike_sites_e": {"S1": -1.23, "S2": -1.56, "S3": -1.36, "S4": -1.3}, "mean_basin_volumes_Å3": {"Li": 3.9, "Pb": 24.3, "Y": 14.3, "S": 30.9}}, "ground_state": {"method": "r²SCAN", "program": "our DFT code", "energy_above_hull_meV_per_atom": 29, "magnetic_order": "none"}, "run_times": {"this_property": ["Our DFT code, r²SCAN single point with Bader charges (12 atoms, 160 k-points): 34 s on 4 vCPUs (Intel Xeon)."]}}